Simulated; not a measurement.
{"formula": "YMg5", "space_group": "P-62m", "property": "electric field gradients and quadrupole couplings", "method": {"name": "r²SCAN", "program": "dft", "known_error": "In our tests on 74 crystals, 83 quadrupole couplings of various elements lay typically 10% from the measured ones, and within 25% four times in five, though small ones can be far off."}, "notes": ["The gradients are for atoms at rest. Vzz is the tensor's principal value of largest size. A coupling is the size of eQVzz/h, for the isotope's tabulated quadrupole moment Q (Stone, IAEA, INDC(NDS)-0833, 2021). A site's number counts its element's sites in the structure's order."], "caution": "Some of these results are doubtful; see the notes after them.", "values": {"sites": {"Y": {"Vzz_1e21_V_per_m2": 0.42, "asymmetry": 0.0}, "Mg1": {"Vzz_1e21_V_per_m2": -0.01}, "Mg2": {"Vzz_1e21_V_per_m2": 0.5, "asymmetry": 0.31, "Vzz_axis": "at right angles to c", "isotope": "25Mg", "quadrupole_coupling_size_MHz": 2.42, "highest_NQR_line_MHz": 0.714}}}, "structure": {"cell": {"a": 5.769, "c": 5.096}, "sites": [["Y", "1a", 0, 0, 0], ["Mg", "2c", "1/3", "2/3", 0], ["Mg", "3g", 0.382, 0, 0.5]], "relaxed_in": "r²SCAN", "starting_structure": "a calculated one from the Open Quantum Materials Database"}, "ground_state": {"method": "r²SCAN", "program": "dft", "energy_above_hull_meV_per_atom": 49, "magnetic_order": "none"}, "notes_on_the_results": {"notes": ["At Mg1, a coarser mesh of k-points changes the gradient by 96%.", "At Y, a coarser mesh of k-points may change the gradient by up to a quarter, or by 0.04 × 10²¹ V/m² where it is small.", "At Mg1 the asymmetry comes out as 0.00, with Vzz along c, and 25Mg's coupling and highest NQR line as 0.056 and 0.017 MHz. Only Vzz is given as a value, and it shows only that the gradient is near zero, since in a metal so small a one may be mostly the k-mesh's noise.", "The remaining notes are on the crystal's structure and ground state.", "Another structure of this formula, one from Alexandria in space group Cmmm, lies 26 meV per atom below the crystal."]}, "run_times": {"this_property": ["r²SCAN single point with electric field gradients, 2 runs (6 atoms): 21 s (1,573 k-points) and 35 s (3,136 k-points) on 4 vCPUs (Intel Xeon)."]}}